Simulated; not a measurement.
{"step": "Mo(NH3)P(PF3)3* → Mo(NH3)P(PF3)2* + PF3*", "face": "β-Mo₂N(001)", "about": "Part of a network of reactions for the thermal atomic layer deposition of Mo2N on itself. The slab was cut from the crystal at rev-vdW-DF2's lattice (a = 4.244, c = 7.987 Å), and is 10.3 Å thick, with its lowest 67% of atoms held and Mo and N outermost. In rev-vdW-DF2 it had the lowest surface energy of 12 endings with the film's own formula, of 8 low-index faces that aren't polar, each in its smallest cell. In rev-vdW-DF2's tests of this slab with Cl, CO and an adatom, a finer k-mesh than the energies' moved an energy of adsorption by up to 0.03 eV (1.3%), a wider cell (where the site was the same) by 0.01 eV (0.4%), and more held layers by 0.01 eV (0.6%), where the percentages are of those energies' mean size. In rev-vdW-DF2 3.5% of the bulk crystal's phonon modes are imaginary, down to 125i cm⁻¹, so it may distort, though this slab didn't. By that functional's static energies this ending would take up more N wherever the film is stable, so a lone fragment here binds to a face that would probably be partly covered. Vibrations are taken on a rigid slab, so by the reduced mass the stretch of a bond to one of its N, other than H's, can be a quarter or more too low. The film is taken to be this form of the crystal, though it may grow in another, or be amorphous.", "method": "Plane-wave PAW DFT in our DFT code. rev-vdW-DF2 made the structures and vibrations, from starts that learned potentials proposed, and r²SCAN+rVV10, optB88-vdW and RPBE are single points on those structures. optB88-vdW is close kin to rev-vdW-DF2, so their agreement shows little, and RPBE has no dispersion, so it binds large fragments too weakly. A star marks what is adsorbed. Each fragment is alone in its cell on a clean face, where a film that grows is crowded and rough. Energies are electronic, with no zero-point energy unless they say so. The slab is Mo108N54, with its lowest 108 atoms held, in a cell of 1.62 nm² by 30 Å, with a dipole correction. Its k-mesh is 2×2 shifted for structures and 2×2 shifted for energies, which are extrapolated from a Gaussian smearing of 0.2 eV. Each energy had a search for lower electronic states. rev-vdW-DF2's also tested for a magnet, and the other methods have spin only where it found one. Wavenumbers are with the slab held still, so by the reduced mass the stretch of a bond to one of its atoms is too low, by up to about half where that atom is much the lighter. Reactants and products are each at their lowest found, and apart, from runs that aren't among those timed here. Atoms count as bonded within 1.22 times the sum of their covalent radii plus 0.1 Å, and hollows of different stacking aren't told apart.", "search": "The learned potential PET-MAD began 36 scans and 80 guesses with the bonds half made, and refined the lowest, which it also tried at 24 other places. Another learned potential climbed from 32 copies of the lowest tops. DFT tried 2 of the lowest paths, and a lower one may exist. Moves between sites and conformers are taken to be faster than the step. One calculator jumped between all these structures, which is the likely cause of any warning on its trajectory's energy.", "known_errors": ["Against 15 barriers of small molecules on Ru, Rh, Ir and NiAl, derived from measurements (three are those of functionals that match molecular beams, one of them RPBE), the mean absolute error was 0.41 eV (46% of the mean size) in rev-vdW-DF2, 0.50 (55%) in r²SCAN+rVV10, 0.35 (39%) in optB88-vdW and 0.16 (18%) in RPBE. On average rev-vdW-DF2 put the 7 from the gas 0.56 eV (77%) too low, the 5 splittings on the surface 0.29 eV (31%) too low and the 3 recombinations 0.28 eV (22%) too high. In rev-vdW-DF2, 29 differences between them of over 0.2 eV (0.87 on average) were 58% off, and 86% had the right sign. So rev-vdW-DF2 missed our pass mark (0.2 eV and 25%, with differences under 50% off and 85% right in sign). RPBE met it. Trends between faces are barely tested. No measured case had a halogen, a precursor or a large ligand, or was on Mo or a silicide.", "In all 26 whole reactions that were checked against tabulated enthalpies (of metal halides, carbonyls and RuO₄), all four methods put the way from the gaseous precursor to the film too far uphill, by a mean 1.6 to 1.9 eV a molecule (47% to 57% of the mean size). Their spread doesn't show this error, and how it's shared among the steps is unknown.", "A random 162 steps were searched again on PET-MAD alone, about three times as hard and from another seed. In rev-vdW-DF2 its top was over 0.1 eV lower (about 14% of a typical barrier) in 24, and that much higher in 11. Only 10 of the lower ones were converged saddles that lead to the products, and those were at most 0.5 eV lower.", "As a test of the program alone, VASP made r²SCAN+rVV10 single points on the same structures for 1099 steps of smaller fragments without spin. Its barriers differed from our DFT code's by a mean 0.004 eV (0.6% of their mean size), and by at most 0.03."], "outcome": "The top is a saddle that was converged on DFT's forces, with a negative curvature along its mode. DFT relaxations from its two sides gave the structures before and after it. Those could stop at 0.05 eV/Å, so either may be a shelf and no true minimum.", "top_above_the_reactants_eV": {"r²SCAN+rVV10": 1.12, "optB88-vdW": 0.91, "RPBE": 0.83}, "reaction_energy_eV": {"rev-vdW-DF2": -0.97, "r²SCAN+rVV10": -1.04, "RPBE": -0.83, "signs": "agree"}, "rates": {"about": "By transition-state theory, at kT/h over the highest in free energy of the top and the two sides, with no tunnelling, diffusion or count of equivalent paths. Where two fragments meet, a constant is per site, and is to be multiplied by both coverages. The adsorbate's atoms vibrate harmonically on a rigid slab, with imaginary modes and those under 50 cm⁻¹ raised to that, which understates the entropy of what is loosely bound.", "°C": [200, 300, 400], "forward": {"rev-vdW-DF2_zero_point_change_to_the_top_eV": -0.05, "rev-vdW-DF2_prefactor_over_the_top_at_300_°C_per_s": "9.0e+13", "log10_rate_constant_per_s": {"rev-vdW-DF2": [4.6, 6.3, 7.5], "r²SCAN+rVV10": [2.5, 4.5, 6.0], "optB88-vdW": [4.7, 6.4, 7.6], "RPBE": [5.6, 7.1, 8.2], "range": [3.1, 2.6, 2.2], "range_without_RPBE": [2.2, 1.9, 1.6]}}, "backward": {"rev-vdW-DF2_zero_point_change_to_the_top_eV": -0.03, "rev-vdW-DF2_prefactor_over_the_top_at_300_°C_per_s": "7.1e+12", "log10_rate_constant_per_s": {"rev-vdW-DF2": [-7.0, -3.5, -1.0], "r²SCAN+rVV10": [-9.8, -5.8, -3.0], "optB88-vdW": [-6.3, -2.9, -0.6], "RPBE": [-4.5, -1.5, 0.7], "range": [5.3, 4.3, 3.7], "range_without_RPBE": [3.5, 2.9, 2.4]}}}, "in_rev-vdW-DF2": {"apart": {"Mo(NH3)P(PF3)3*": "Mo to 3 Mo and 1 N; F to 1 Mo (×2); P to 4 Mo", "Mo(NH3)P(PF3)2*": "Mo to 4 Mo and 1 N; F to 1 Mo; P to 4 Mo", "PF3*": "F to 1 Mo; P to 2 Mo"}, "along_the_path": {"before": {"eV_against_the_top_on_the_structures_mesh": -0.89, "parting_Mo1–P7_Å": 2.32, "bonded": "Mo to 3 Mo and 1 N; F to 1 Mo (×2); P to 4 Mo"}, "top": {"eV_against_the_top_on_the_structures_mesh": 0.0, "parting_Mo1–P7_Å": 3.17, "bonded": "Mo to 4 Mo and 1 N; F to 1 Mo (×2); P to 1 Mo; P to 4 Mo"}, "after": {"eV_against_the_top_on_the_structures_mesh": -1.54, "parting_Mo1–P7_Å": 5.45, "bonded": "Mo to 4 Mo and 1 N; P to 2 Mo; F to 1 Mo; P to 4 Mo"}}, "at_the_top": {"bonds_to_the_slab_Å": {"Mo1–N(s)": [2.07], "Mo1–Mo(s)": [2.79, 3.05, 3.15, 3.39], "F2–Mo(s)": [2.48], "P3–Mo(s)": [3.13], "F4–Mo(s)": [2.41], "P18–Mo(s)": [2.51, 2.54, 2.59, 2.65]}, "own_bonds_Å": {"Mo1–P3": 2.27, "F2–P3": 1.67, "P3–F4": 1.69, "P3–F5": 1.62, "F6–P7": 1.6, "P7–F8": 1.6, "P7–F9": 1.58, "Mo1–P11": 2.31, "F10–P11": 1.62, "P11–F12": 1.61, "P11–F13": 1.59, "Mo1–N14": 2.37, "Mo1–P18": 2.66}, "bader_charge_e": -0.98, "bader_charges_e": {"Mo1": 0.88, "F2": -0.8, "P3": 1.77, "F4": -0.8, "F5": -0.79, "F6": -0.8, "P7": 2.32, "F8": -0.78, "F9": -0.79, "F10": -0.82, "P11": 2.03, "F12": -0.8, "F13": -0.82, "N14": -1.07, "P18": -0.84}, "work_function_eV": {"clean": 4.16, "with_it": 4.46}, "d_band_centre_of_the_bonded_atoms_when_clean_eV": -0.31, "largest_move_of_a_slab_atom_Å": 0.16, "wavenumbers_cm-1": "97i 26 32 34 41 50 52 68 75 94 101 108 116 120 130 152 157 177 187 202 208 221 222 253 265 271 282 308 311 328 332 339 365 376 445 479 493 539 586 596 603 704 713 742 775 777 787 811 1180 1572 1596 3278 3377 3411", "structure_Å": "Mo1 0.00 0.00 1.89; F2 3.13 -1.74 2.04; P3 1.49 -1.65 2.33; F4 1.36 -3.29 1.98; F5 1.73 -2.02 3.89; F6 1.29 2.42 4.81; P7 1.38 0.83 4.61; F8 1.52 0.44 6.15; F9 2.92 0.74 4.25; F10 -3.15 -1.22 2.67; P11 -1.55 -1.45 2.80; F12 -1.59 -1.42 4.41; F13 -1.60 -3.05 2.69; N14 -1.27 1.60 3.09; H15 -1.60 1.32 4.02; H16 -0.72 2.46 3.20; H17 -2.08 1.85 2.51; P18 1.55 2.08 1.29; Mo(s) -0.47 -2.02 -0.35; Mo(s) -0.41 2.20 -0.33; N(s) -0.50 0.08 -0.12; Mo(s) -2.63 0.07 -0.25; Mo(s) 1.80 0.11 -0.24; Mo(s) 3.76 -2.05 -0.34; Mo(s) 1.63 -4.14 -0.26; Mo(s) 3.68 2.21 -0.27; Mo(s) 1.64 4.18 -0.22"}}, "notes": ["Whatever has over nine atoms other than H is in a wider cell than the rest. Each energy is taken against its own cell's clean slab."], "run_times": ["a search for a fragment's poses with the learned potential PET-MAD (180 atoms): 2,866 s on 16 vCPUs (Intel Xeon).", "a search for a step's saddles with the learned potential PET-MAD (180 atoms): 10,994 s on 16 vCPUs (Intel Xeon).", "rev-vdW-DF2 search for a saddle and its ends in our DFT code, with the learned potential PET-MAD choosing the steps, 3 runs (180 atoms): 3,441 to 8,666 s each on 16 vCPUs (AMD EPYC, Intel Xeon).", "rev-vdW-DF2 relaxation of a slab in our DFT code (162 atoms): 446 s on 16 vCPUs (Intel Xeon).", "rev-vdW-DF2 single point on a slab in our DFT code, with a search for lower electronic states, 3 runs (162 to 180 atoms): 199 to 755 s each on 16 vCPUs (AMD EPYC, Intel Xeon).", "r²SCAN+rVV10 single point on a slab in our DFT code, with a search for lower electronic states, 2 runs (162 to 180 atoms): 457 to 519 s each on 16 vCPUs (Intel Xeon).", "optB88-vdW single point on a slab in our DFT code, with a search for lower electronic states, 2 runs (162 to 180 atoms): 121 to 276 s each on 16 vCPUs (AMD EPYC, Intel Xeon).", "RPBE single point on a slab in our DFT code, with a search for lower electronic states, 2 runs (162 to 180 atoms): 95 to 101 s each on 16 vCPUs (AMD EPYC, Intel Xeon).", "searches for saddles and their ends with a learned potential, and not DFT (180 atoms): 44 s on one shared H100.", "rev-vdW-DF2 relaxation of a held top in our DFT code, with the learned potential PET-MAD choosing the steps (180 atoms): 1,396 s on 16 vCPUs (Intel Xeon).", "rev-vdW-DF2 force constants of an adsorbate by finite differences in our DFT code, 3 runs (180 atoms): 2,075 to 3,019 s each on 16 vCPUs (AMD EPYC, Intel Xeon)."]}